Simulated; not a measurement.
{"formula": "Ba2VN3", "space_group": "Cmce", "property": "pair of antisites", "of": {"defect": "Ba and V on each other's sites", "charge": 0}, "method": {"name": "r²SCAN supercell, relaxed in a fixed cell", "program": "dft", "known_error": "It wasn't checked against measurement; in our tests larger cells changed it by up to 0.52 eV, and may change it by more where the two atoms aren't neighbours or leave their sites."}, "notes": ["Two nearby atoms of unlike elements, from among Ba and V, were exchanged in a supercell of 72 atoms that repeats every 10.6 Å, and all atoms were relaxed in the fixed cell.", "Only the neutral defect was calculated, though in a crystal with a gap a charged one may cost less.", "An element's sites are numbered in the order in which the structure lists them.", "The remaining notes are on the crystal's structure and ground state.", "The gap in r²SCAN is typically 20 to 30% too narrow, by our tests."], "caution": "The crystal's structure or ground state is in some doubt; see the notes after the results.", "values": {"energy_to_exchange_two_nearby_atoms_eV": 5.99}, "structure": {"cell": {"a": 5.885, "b": 11.576, "c": 12.998}, "sites": [["Ba", "8f", 0, 0.0558, 0.1456], ["Ba", "8f", 0, 0.1411, 0.5775], ["V", "8f", 0, 0.245, 0.3321], ["N", "8e", 0.25, 0.277, 0.25], ["N", "8f", 0, 0.0961, 0.3658], ["N", "8f", 0, 0.1665, 0.9426]], "relaxed_in": "r²SCAN", "starting_structure": "a calculated one from the Materials Project"}, "ground_state": {"method": "r²SCAN", "program": "dft", "energy_above_hull_meV_per_atom": 0, "magnetic_order": "none"}, "notes_on_the_results": {"notes": ["The cheapest pair is Ba1–V (3.27 Å), whose exchange takes 5.99 eV.", "The mean distance to the atoms that were nearest to each site goes from 2.92 to 2.18 Å with V on Ba1's site (5 N, which end at 1.69 to 3.42 Å) and from 1.81 to 2.56 Å with Ba on V's site (4 N). Those atoms are each site's nearest before the swap, and needn't be so afterwards. The distances that shorten by 0.4 Å or more, to under 3.6 Å, are 1 N–V from 2.90 to 1.69 Å, 1 Ba–N from 2.93 to 2.44 Å, 1 N–V from 2.82 to 1.91 Å, 2 N–V from 2.98 to 1.94 Å, 2 Ba–N from 3.80 to 2.64 Å, 1 V–V from 3.61 to 3.21 Å and 19 more, which may include new bonds. In all, 6 N move by 0.8 to 1.4 Å.", "The crystal's gap in r²SCAN is 1.78 eV, and the swap leaves 2.0 electrons in it, about 0.4 eV above the valence band, and 2.0 electrons in it, about 0.8 eV above the valence band. Further filled levels lie up to about 0.2 eV above the valence band.", "A learned potential (PET-OMat) gave DFT its first guesses, and found no other low minimum by pushing the atoms around this pair, leaving aside any in which it goes back. Also relaxed: Ba1–V (3.61 Å), 0.47 eV higher; Ba1–V (3.68 Å), 0.69 eV higher. Further pairs were relaxed only with that potential, which puts Ba2–V (3.43 Å), Ba2–V (3.56 Å) and Ba2–V (3.41 Å) higher, though it can misrank them.", "The remaining notes are on the crystal's structure and ground state.", "Learned potentials relaxed some other structures of this formula and put them higher, and DFT didn't calculate them, so one may still be lower."]}, "run_times": {"this_property": ["The learned potential PET-OMat, relaxations of a supercell with an antisite pair (72 atoms, 6 defect positions): 1.9 min on 16 vCPUs (AMD EPYC).", "r²SCAN relaxation in a fixed cell, 4 runs (72 atoms, 8 k-points, 7 steps): 34 to 48 s each on 16 vCPUs (AMD EPYC), summing to 2.6 min.", "r²SCAN single point, 7 runs (72 atoms): from 33 s to 55 s (both of those: 8 k-points, spin-polarised) on 16 vCPUs (AMD EPYC), summing to 4.6 min.", "r²SCAN single point, 2 runs (24 atoms): 14 s (24 k-points) and 16 s (48 k-points) on 4 vCPUs (Intel Xeon 6975P-C).", "Together these used 2.5 vCPU-hours.", "Its runs, timed or not, include those on the perfect crystal."]}}